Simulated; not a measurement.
{"formula": "ZnMnAlS4", "space_group": "Imma", "property": "lattice thermal conductivity", "of": {"temperature_K": 600}, "method": {"name": "the phonons' Boltzmann equation with three-phonon, four-phonon and isotope scattering but none by electrons or spins, and wave-like tunnelling between branches, on forces from r²SCAN", "program": "The DFT code, phono3py 4.13 and FourPhonon 1.3, with our own scripts for the force constants", "known_error": "In our test on six metals, against the lattice's part in published calculations that have the electrons' scattering, three came within 15% and three were about 2 to 4 times too high, and four carbides and nitrides that we checked for their high values were 4 to 9 times too high."}, "notes": ["The crystal is taken as perfectly ordered, and any mixing of its elements on one kind of site, as in a solid solution, would usually lower the conductivity, and greatly if their masses differ widely.", "The conductivity is a mean over directions, for the perfect lattice as it is at 0 K, whether or not that survives to this temperature.", "The force constants were fitted to the forces in 98 randomly displaced supercells, without the long-range forces of Born charges, which need a gap.", "The forces are those of the ferromagnetic state that was calculated, at 0 K. Heat that the spins carry is left out, and so is their scattering of phonons. That scattering would lower the lattice's part, above all where the spins are disordered.", "In r²SCAN the crystal has no gap, or one of under 0.1 eV. Heat that electrons carry, which is most of a good metal's, is left out, and so is their scattering of phonons. In our test, InAs, InSb and black phosphorus, whose calculated gaps are under 0.1 eV, came within 13% of their measured conductivities. Cu, TiC and θ-TaN came within 15% of the lattice's part in published calculations that have that scattering, but W was 4 times as high. Al was about 2 to 3.5 times as high as published even without it. TiN, HfN, TaC and NbC, which were checked for their high values, were 4 to 9 times as high as published lattice parts.", "The strongest bonds set the cubic forces' share, which says little of a loosely held atom.", "The carriers' medians are weighted by the heat that each mode carries, and that of the free path needn't be the product of the other two. These medians follow whichever modes still carry the heat, so more scattering can raise them.", "Branches are counted from the lowest at each wavevector.", "The phonons' mesh has 490 wavevectors, and a listed mode's share of the heat is that of all its equivalent wavevectors together. The modes nearest Γ also stand for the longer waves that the mesh misses, so their shares, and those of the lowest frequencies, depend on the mesh.", "Tunnelling between branches is in the conductivity, and is left out of the shares of the heat and of the medians.", "An element's sites are numbered in the order in which the structure lists them.", "The heat capacity and the diffusivity too are the vibrations' alone.", "The supercells' electrons are smeared by 0.2 eV, which weakens any anomaly that comes from the Fermi surface.", "Wavevectors q are in the reciprocal axes of the conventional cell.", "The remaining notes are on the crystal's structure and ground state.", "Without a U, r²SCAN can turn an insulating sulfide or selenide with moments into a metal, as r²SCAN did GaV₄S₈ in our tests, though most such metals had no gap in HSE06 either.", "r²SCAN can give a metal moments that are too large, or that the real one lacks, and can choose the wrong order."], "caution": "Some of these results are doubtful; see the notes after them.", "structure": {"cell": {"a": 7.153, "b": 7.178, "c": 9.914}, "sites": [["Zn", "4e", 0, 0.25, 0.626], ["Mn", "4c", 0.25, 0.25, 0.25], ["Al", "4a", 0, 0, 0], ["S", "8h", 0, 0.0151, 0.2407], ["S", "8i", 0.2291, 0.25, 0.0068]], "relaxed_in": "r²SCAN", "starting_structure": "a calculated one from the Alexandria database"}, "values": {"conductivity_W_per_m_K": 3.8, "conductivity_by_axis_W_per_m_K": {"a": 3.6, "b": 3.8, "c": 4.0}, "isotopically_pure_conductivity_W_per_m_K": 3.8, "conductivity_in_100_nm_grains_W_per_m_K": 2.7, "conductivity_by_axis_within_one_100_nm_grain_W_per_m_K": {"a": 2.5, "b": 2.8, "c": 2.8}, "frequency_below_which_heat_is_carried_in_100_nm_grains_cm-1": {"50%": 71, "90%": 188}, "percent_of_heat_by_the_lowest_three_branches_in_100_nm_grains": 74, "lattice_thermal_diffusivity_mm2_per_s": 1.7, "isochoric_heat_capacity_MJ_per_m3_K": 2.21, "heat_carriers": {"median_free_path_nm": 29, "median_speed_km_per_s": 3.5, "median_lifetime_ps": 8.3, "percent_of_heat_capacity_that_carries_half_the_heat": 0.5}, "frequency_below_which_heat_is_carried_cm-1": {"50%": 61, "90%": 159}, "percent_of_heat_by_frequency_cm-1": {"0 to 50": 41, "50 to 75": 28, "75 to 100": 14, "100 to 125": 2, "125 to 150": 3, "150 to 175": 3, "175 to 200": 3, "200 to 225": 2, "over 225": 4}, "percent_of_heat_by_branch": {"1": 21, "2": 37, "3": 24, "4": 2, "5": 1, "6": 0, "7 to 42": 15}, "modes_that_carry_the_most_heat": [{"branch": 1, "at": "q = (0, 0, 1/5)", "equivalent_wavevectors": 2, "frequency_cm-1": 26, "speed_km_per_s": 3.8, "lifetime_ps": 77, "percent_of_heat": 4.1}, {"branch": 2, "at": "q = (1/7, 0, 0)", "equivalent_wavevectors": 2, "frequency_cm-1": 26, "speed_km_per_s": 3.8, "lifetime_ps": 66, "percent_of_heat": 3.6}, {"branch": 2, "at": "q = (0, 1/7, 0)", "equivalent_wavevectors": 2, "frequency_cm-1": 27, "speed_km_per_s": 4.0, "lifetime_ps": 61, "percent_of_heat": 3.5}, {"branch": 2, "at": "q = (1/7, 1/7, 1/5)", "equivalent_wavevectors": 8, "frequency_cm-1": 44, "speed_km_per_s": 3.7, "lifetime_ps": 22, "percent_of_heat": 3.3}, {"branch": 3, "at": "q = (1/7, 0, 0)", "equivalent_wavevectors": 2, "frequency_cm-1": 42, "speed_km_per_s": 6.2, "lifetime_ps": 23, "percent_of_heat": 3.2}, {"branch": 3, "at": "q = (1/7, 0, 1/5)", "equivalent_wavevectors": 4, "frequency_cm-1": 62, "speed_km_per_s": 6.3, "lifetime_ps": 12, "percent_of_heat": 3.2}, {"branch": 3, "at": "q = (0, 1/7, 1/5)", "equivalent_wavevectors": 4, "frequency_cm-1": 62, "speed_km_per_s": 6.3, "lifetime_ps": 12, "percent_of_heat": 3.1}, {"branch": 2, "at": "q = (0, 0, 1/5)", "equivalent_wavevectors": 2, "frequency_cm-1": 26, "speed_km_per_s": 3.8, "lifetime_ps": 54, "percent_of_heat": 3.0}], "heat_capacity_weighted_anharmonic_linewidth_percent_of_frequency": 4.3, "cubic_forces_at_classical_thermal_displacements_percent_of_harmonic": 26, "four_phonon_percent_of_heat_carrying_phonons_scattering": 10, "tunnelling_percent_of_conductivity": 13}, "ground_state": {"method": "r²SCAN", "program": "dft", "energy_above_hull_meV_per_atom": 23, "magnetic_order": "ferromagnetic"}, "notes_on_the_results": {"notes": ["The conductivity would be 10% higher without four-phonon scattering, and unchanged in the relaxation-time approximation.", "Our own correction for the longest sound waves, which phono3py's mesh samples poorly, gives 15% of the conductivity.", "The grains' walls are taken to scatter every phonon. The conductivity in grains includes 0.48 W/(m K) of tunnelling, which was calculated again with the walls' scattering added to the modes' widths. The values by axis within one grain include tunnelling.", "Tunnelling isn't calculated again for the mean values without four-phonon scattering and with one isotope of each element, but is held at 0.48 W/(m K).", "By the fitted force constants, the lowest optical mode at Γ is 110 cm⁻¹, with 45% of its kinetic energy on Zn, 27% on S (16% on S1 and 10% on S2) and 21% on Mn; and the lowest mode of the waves that double the cell, at q = (1/2, 0, 1/2), is 63 cm⁻¹, moving the atoms mostly along b, with 45% of its kinetic energy on S (23% on S2 and 22% on S1), 22% on Zn, 20% on Mn and 13% on Al. A mode can be low because its atoms are heavy, so these shares needn't show which atom is held most loosely.", "At 600 K its phonons are strongly damped. Heat then also shifts their frequencies, which is left out, and can change the value by a third or more.", "A separate calculation of its harmonic spectrum, by frozen waves, found no imaginary mode at its own wavevectors."]}, "run_times": {"this_property": ["Drawing of randomly displaced supercells: 2 s on 4 vCPUs (AMD EPYC).", "r²SCAN single point, 104 runs (spin-polarised): from 21 s (42 atoms, 24 k-points) to 91 s (70 atoms, 36 k-points) on 16 vCPUs, summing to 73 min.", "phono3py and FourPhonon, phonon Boltzmann transport with three-phonon scattering and randomly sampled four-phonon processes, after a fit of force constants to given forces (14 atoms, 490 three-phonon q-points): 3.3 min on 16 vCPUs (AMD EPYC).", "Together these used 20 vCPU-hours."]}}